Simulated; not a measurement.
{"formula": "Ni(SeO3)2", "space_group": "P2_1/c", "property": "band gap under pressure", "method": {"name": "r²SCAN+U (U = 2.4 eV on Ni), from cells of slightly less and more volume with the shape and atoms relaxed, at 0 K", "program": "dft", "known_error": "In our tests of r²SCAN on nine mostly stiff crystals without moments, the gap's dE/d ln V was on average 1.0 eV from the measured one and its dE/dP 7 meV per GPa, though a soft crystal's error per GPa can be many times that."}, "notes": ["The remaining notes are on the crystal's structure and ground state.", "In a compound of low-spin Fe, Co or Ni without moments, the gap in r²SCAN+U can be too wide as well as too narrow."], "caution": "Some of these results are doubtful; see the notes after them.", "structure": {"cell": {"a": 4.991, "b": 6.59, "c": 8.64, "beta": 124.47}, "sites": [["Ni", "2a", 0, 0, 0], ["Se", "4e", 0.3153, 0.1722, 0.8003], ["O", "4e", 0.1952, 0.0774, 0.2492], ["O", "4e", 0.2761, 0.7251, 0.5799], ["O", "4e", 0.3035, 0.1618, 0.9977]], "relaxed_in": "r²SCAN+U (U = 2.4 eV on Ni)", "starting_structure": "a guess, made by putting other elements into another crystal's structure, and relaxing or resizing it with learned potentials"}, "values": {"gap_slope_with_pressure_meV_per_GPa": 9.9, "gap_slope_with_log_volume_eV": -0.44, "least_direct_gap_slope_with_log_volume_eV": -0.91, "hydrostatic_bulk_modulus_GPa": 45.1}, "ground_state": {"method": "r²SCAN+U", "program": "dft", "energy_above_hull_meV_per_atom": 117, "band_gap_eV": 1.35, "magnetic_order": "none"}, "notes_on_the_results": {"notes": ["With 2% less and more volume (steps of 0.02 in ln V), and the shape and atoms relaxed, the pressure changes by +0.93 and −0.87 GPa, which is a bulk modulus of 45.1 GPa. Each 1% of volume changes a by 0.09%, b by 0.70% and c by 0.21%, and the angles too.", "The r²SCAN+U gap changes by +7 meV when squeezed and by −11 meV when stretched, so dE/d ln V is −0.44 eV and dE/dP is 9.9 meV per GPa.", "The least direct gap changes by +15 meV when squeezed and by −21 meV when stretched, so its dE/d ln V is −0.91 eV and its dE/dP is 20.2 meV per GPa.", "A slope of under 1 eV in the volume is within the method's error, so even its sign is unsure."]}, "run_times": {"this_property": ["r²SCAN+U relaxation in a fixed cell, 7 runs (18 atoms, 160 k-points): from 12 s (1 step) to 27 s (5 steps) on 16 vCPUs (AMD EPYC), summing to 2.3 min.", "r²SCAN+U single point with band energies, 3 runs (18 atoms, 160 k-points): from 11 s (bands at 48 k-points) to 16 s (bands at 61 k-points) on 16 vCPUs (AMD EPYC), summing to 41 s.", "Together these used 48 vCPU-minutes."]}}